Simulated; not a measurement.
{"formula": "Li5AlO4", "space_group": "Pbca", "property": "point defect", "of": {"defect": "F on O's site", "site": ["O", "8c", 0.2321, 0.243, 0.7519]}, "method": {"name": "HSE06 supercell at one k-point, with the atoms held where r²SCAN left them after a search in PBEsol, and corrected for its size", "program": "VASP 6.6.1, with our DFT code for the band gap and the permittivities, and pydefect 0.10.1 for the correction"}, "notes": ["Only the nearest neighbours are listed, so longer bonds may be left out.", "The remaining notes are on the crystal's structure and ground state.", "The gap in r²SCAN is typically 20 to 30% too narrow, by our tests."], "caution": "Some of these results are doubtful; see the notes after them.", "values": {"host_band_gap_eV": 6.63, "stable_charges": [1, -1], "further_charges_may_be_stable": true, "transition_levels": [{"charges": "+1/-1", "above_valence_band_eV": 5.64, "below_conduction_band_eV": 0.99}]}, "structure": {"cell": {"a": 8.909, "b": 9.066, "c": 9.032}, "sites": [["Li", "8c", 0.0992, 0.1445, 0.1269], ["Li", "8c", 0.1026, 0.6589, 0.8816], ["Li", "8c", 0.1315, 0.621, 0.1466], ["Li", "8c", 0.1384, 0.1018, 0.3856], ["Li", "8c", 0.1669, 0.6196, 0.6058], ["Al", "8c", 0.1162, 0.123, 0.8559], ["O", "8c", 0.0005, 0.2425, 0.9632], ["O", "8c", 0.0061, 0.5104, 0.7474], ["O", "8c", 0.2321, 0.243, 0.7519], ["O", "8c", 0.2387, 0.038, 0.9855]], "relaxed_in": "r²SCAN", "starting_structure": "a calculated one from the Materials Project"}, "ground_state": {"method": "r²SCAN", "program": "our DFT code", "energy_above_hull_meV_per_atom": 0, "magnetic_order": "none"}, "notes_on_the_results": {"notes": ["Charges from +1 to −1 were calculated, in a supercell of 80 atoms whose images lie 8.9 Å apart. There, at one mean-value k-point, away from Γ, VASP relaxed 14 defect structures with PBEsol, and then, with r²SCAN, the best at each charge that the defect held. A relaxation stops, often at its first step in the second functional, once it is predicted to gain under 4 meV more in the first or 8 meV in the second, and that gain is counted. One that runs out of steps may have up to 50 meV left. The size correction (after Kumagai and Oba) uses a static permittivity of 6.5 to 7.0 by axis. Of three sites it is on the one that is lowest at a charge of +1, by 0.00 and 0.05 eV in PBEsol. Its other charges were started only there, and on another site its levels may differ. Of the four sites that O has, only three were calculated.", "VASP then ran HSE06 on three of the defect's structures and on the perfect cell, with the atoms held. Those are the states that were stable in r²SCAN or might become so, and the hybrid hasn't tested any other charge. The valence-band top is the perfect cell's highest level, moved by r²SCAN's step from its k-point to the true top, and the gap of 6.6 eV is HSE06's by our DFT code.", "As the Fermi level rises through the gap, the defect's charge goes from +1 to −1. (+1/−1) lies 5.64 eV above the valence-band top and 0.99 eV below the conduction-band bottom. It takes more than one electron at once, but there the charge 0 lies 0.07 eV higher, so near that a negative U isn't shown.", "Counting from the valence-band top, the study from r²SCAN's energies, in the same gap, has (+1/0) at 5.65 eV; (0/−1) at 5.69 eV.", "At a charge of +1, it has 1 Al at 1.83 Å and 4 Li at 2.04 to 2.26 Å, where O had 1 Al at 1.77 Å and 5 Li at 1.93 to 2.03 Å (of which 1 Li is now 2.32 Å away). At a charge of −1, it has 3 Li at 1.80 to 1.87 Å, where O had 1 Al at 1.77 Å and 5 Li at 1.93 to 2.03 Å (of which 2 Li are now 2.57 to 2.72 Å away and 1 Al is now 2.71 Å away), and lies 1.2 Å off the site.", "HSE06 often makes so wide a gap too narrow, by a few tenths of an eV or, in the widest, by over 2 eV, so levels may lie further from one edge or both than is given, and one just inside the true gap may be missed."], "on_the_method": {"known_error": "Twenty donors' levels were 0.13 eV from measured ones on average, but the eight deeper than 0.1 eV were 0.3 off and the worst 1.2."}}, "run_times": {"this_property": ["Our DFT code, r²SCAN single point (80 atoms, 3×3×3 k-mesh): 9 s on 16 vCPUs (AMD EPYC).", "Our DFT code, HSE06 single point (80 atoms, 8 k-points): 1.8 min on 32 vCPUs (AMD EPYC).", "Our DFT code, r²SCAN single point with band energies (80 atoms, 36 k-points, bands at 4 k-points): 13 s on 16 vCPUs (AMD EPYC).", "Our DFT code, r²SCAN DFPT Γ-point phonons, permittivity and Born charges with their ground state (80 atoms, 3×3×3 k-mesh, further k-points of its own for the field's response): 3.8 min on 16 vCPUs (AMD EPYC).", "pydefect, finite-size charge corrections, 15 runs: 2 to 3 s each on 4 vCPUs, summing to 35 s.", "Its runs, timed or not, include those on the perfect crystal, and the semilocal search for the defect's structures."]}}